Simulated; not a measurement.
{"formula": "Mn2FeSi", "space_group": "F-43m", "property": "magnetocrystalline anisotropy and orbital moments", "method": {"name": "r²SCAN with spin–orbit coupling, by second variation with a local stand-in for r²SCAN's exchange–correlation kernel in the spins' response", "program": "dft", "known_error": "We haven't tested its orbital moments against measurements."}, "notes": ["Orbital moments are means over a site's atoms, within atomic spheres, in second variation, and positive where parallel to the atom's spin.", "The finest k-mesh has 1,024 points, with 39 empty bands and a smearing of 0.1 eV.", "The remaining notes are on the crystal's structure and ground state.", "r²SCAN puts the magnetic metals Cr, Fe and Co too low in energy beside many of their compounds, so one that has been made can seem unstable, most of all where that element is among its competing phases.", "r²SCAN can give a metal moments that are too large, or that the real one lacks, and can choose the wrong order."], "caution": "The crystal's structure or ground state is in some doubt; see the notes after the results.", "values": {"anisotropy_constant_MJ_per_m3": null, "spin_magnetisation_T": 0.52, "orbital_moments_μB": {"spins along a": {"Mn1": 0.019, "Mn2": 0.007, "Fe": 0.009}}}, "structure": {"cell": {"a": 5.653}, "sites": [["Mn", "4a", 0, 0, 0], ["Mn", "4c", 0.25, 0.25, 0.25], ["Fe", "4b", 0.5, 0.5, 0.5], ["Si", "4d", 0.75, 0.75, 0.75]], "relaxed_in": "r²SCAN", "starting_structure": "a calculated one from the Open Quantum Materials Database"}, "ground_state": {"method": "r²SCAN", "program": "dft", "energy_above_hull_meV_per_atom": 53, "magnetic_order": "ferrimagnetic"}, "notes_on_the_results": {"notes": ["In the calculated order, spins are opposed in all of the Mn1–Mn2 pairs at 2.45 Å and in all of the Fe–Mn1 pairs at 2.83 Å. An element's sites are numbered as they come in the structure. The real crystal's pattern can be another.", "Spin–orbit coupling is added to the collinear state by second variation. In r²SCAN the spin moments within atomic spheres are Mn1 −2.07, Mn2 2.96, Fe 1.11 μB.", "The crystal and its order are cubic, so to second order in the coupling no direction is favoured. The fourth-order constant that is left isn't calculated. In a metal it is usually some hundredths of a MJ/m³, but can be much more where an atom has a large orbital moment.", "The remaining notes are on the crystal's structure and ground state.", "Learned potentials relaxed some other structures of this formula and put them higher, and DFT didn't calculate them, so one may still be lower."]}, "run_times": {"this_property": ["r²SCAN single point with force-theorem magnetic anisotropy (4 atoms, 1,024 k-points, spin-polarised): 27 s on 4 vCPUs (AMD EPYC)."]}}